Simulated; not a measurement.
{"property": "formation energy and charge levels of a defect in a 2D semiconductor or insulator", "host": "monolayer SnSe₂ (1T)", "formula": "SnSe2", "defect": "Sb on a site of Se", "symbol": "Sb_Se", "series": ["Atoms on a site of Se, in monolayer SnSe₂, with what is put in changing", "Monolayers with Sb on the site of an anion, with the host changing"], "method": "Plane-wave PAW DFT in our DFT code, on a free-standing monolayer that repeats only in its plane, with no symmetry and no vibrations. r²SCAN+rVV10 made 74 rough relaxations in a cell of 36 sites at one k-point, from different sites, remade bonds, random moves and net spins, and from the lowest neutral shapes among 120 relaxations in the learned potential PET-MAD and in another. r²SCAN+rVV10 relaxed the lowest few at each charge in the main cell of 108 sites at Γ, and HSE06, which has no dispersion here, relaxed the lowest few of those, and each charge's shape at the next. r²SCAN+rVV10 also tried HSE06's lowest. rev-vdW-DF2 relaxed only r²SCAN+rVV10's lowest, or failing that HSE06's. Each of these three functionals has its own lattice, which is held. Forces were brought under 0.025 eV/Å. The charges from −2 to +2 were tried. The screened hybrid is a single point on HSE06's structure. It is r²SCAN with a share of exact exchange that follows the sheet's calculated screening, from 10% at short range to 100% at long range. Spin–orbit coupling is only in the values that name it, which are single points with any moment along the normal. Each listed charge's lowest state in the main cell was tested by our DFT code's search for lower electronic states. A charged cell is corrected to a lone defect by our own form of the dielectric-slab correction (after Komsa and others, Phys. Rev. X 4, 031044), with r²SCAN+rVV10's static polarisabilities and the far atoms' potentials.", "lab_check_and_known_error": "This kind missed its lab check for levels, sites and ionisation energies, and passed it for the type of doping. The levels were measured by tunnelling in Mo and W dichalcogenides on substrates, while these sheets are free, and are themselves uncertain by 0.1 to 0.35 eV. With spin–orbit shifts added, HSE06's one-electron levels missed 21 measured depths by 0.30 eV on average (14% of the gap, against a mark of 10%), mostly by being shallower, and ordered 87% of clearly different pairs rightly. Its charge transition levels missed 12 by 0.29 eV (15%), the screened hybrid's by 0.27 (14%), and both ordered only 55% rightly. HSE06 had the measured type of doping in 24 of 26 cases, and the site, shape or spin in 10 of 14, some of them measured on thicker crystals, and two hosts' ionisation energies missed by 3% on average. Before doubtful measurements were set aside those were 25 of 29, 10 of 15 and, for three hosts, 6%. No formation energy was checked against a measurement. In r²SCAN+rVV10, and mostly in Mo and W dichalcogenides, a cell about twice as large moved formation energies and levels by 0.02 eV on average (under 1% of the mean energy or gap), though a shallow carrier's can move by 0.2. In that functional VASP repeated 49 formation energies to 0.02 eV on average (0.7% of their mean size), and 99 levels to under 0.01 eV (0.3% of the gap). In 59 cases from across this kind, a search with three times the starts found an HSE06 state that was over 0.1 eV lower (4% of a typical gap) at 10 of 195 charges, by up to 0.85 eV, though at none in a Mo or W dichalcogenide.", "definitions": "A defect counts as named while its guests stay near their sites and no other atom leaves its own by most of a bond. Other defects of the same atoms, such as swaps, weren't searched in full. Charge transition levels are thermodynamic, between the lowest shapes and spins found at each charge, and include the weakly screened energy of charging a sheet in vacuum. Of the band gaps, only the screened hybrid's and G₀W₀'s have that energy too, so a level just beyond another method's edge (a negative depth) can be inside a free sheet's gap. The screened hybrid's depths can be a few tenths of an eV too large, as its gap is mostly wider than G₀W₀'s and lacks spin–orbit coupling. A substrate or a dielectric would narrow the gap, and make donors and acceptors shallower. A carrier spreads over the cell if its mean weight on the outer half of the atoms is over 60% of that on all. A charge that is only such a carrier isn't counted, and a method that doesn't hold a charge has no value for its levels. A defect that is positive at mid-gap acts as a donor, and one that is negative as an acceptor, while a neutral one may still be a deep trap. There two charges are given where a level lies within 0.1 eV, and a neutral defect's spread carrier counts as given up. The screening length is 2π times the in-plane polarisability. One-electron levels are Kohn–Sham eigenvalues above that method's valence band, aligned by the far atoms with no charge correction. They're among the ten bands on either side of the last filled one, less those that spread over the cell. Without spin or spin–orbit coupling each holds two electrons. HSE06's solid reservoirs have r²SCAN+rVV10's cells, which are scaled to its own minimum unless they hold layers, chains or molecules. In a limit that is rich in one of the host's elements, the monolayer sets the other's, and no further compound is considered. A method in which the monolayer is unstable against its elements has no such limits. Heights count from the bent sheet, and nearest atoms are in Å from the defect's middle, with z along the normal. Moments are Hirshfeld's. A small v is a vacancy.", "notes": ["At the charge -2, r²SCAN+rVV10 didn't hold a further electron at the defect.", "In the screened hybrid the charge +2 isn't listed as stable, since it's the lowest only at Fermi levels where the perfect sheet itself traps carriers, or within 0.05 eV of those.", "In HSE06 the charge -1 is stable over less than 0.15 eV, which is within the method's error."], "host_values": {"lattice_constants_Å": {"HSE06": [3.823], "r²SCAN+rVV10": [3.815], "rev-vdW-DF2": [3.848]}, "bonds_in_HSE06_Å": {"Sn–Se": [2.7]}, "band_gap_eV": {"HSE06": 1.52, "screened hybrid": 2.36, "r²SCAN+rVV10": 1.1, "rev-vdW-DF2": 0.71, "r²SCAN+rVV10 with spin–orbit coupling": 1.08, "G₀W₀ from r²SCAN, on HSE06's structure": 2.19}, "valence_band_from_the_vacuum_eV": {"HSE06": -6.58, "screened hybrid": -7.05, "r²SCAN+rVV10": -6.34, "rev-vdW-DF2": -6.17, "r²SCAN+rVV10 with spin–orbit coupling": -6.29}, "static_screening_length_in_r²SCAN+rVV10_Å": 57.8, "carriers_trapped_by_the_perfect_sheet": {"about": "In the same cells and methods, the sheet with no defect was searched for a pair of holes or of electrons that traps itself, from joined atoms and broken bonds, and in HSE06 for a single carrier, from a few distortions. A positive depth means that they are lower trapped than in the band, and a negative one that the state is metastable. No barrier to trapping was calculated, and none of this was checked against a measurement.", "states": [{"carriers": "two holes", "structure_in_HSE06": "Of the host's atoms, these have drawn together: Se–Se from 3.82 to 2.39 Å. Of the host's atoms, these have drawn apart: Se–Sn from 2.70 to 3.85 Å (×2). The sheet bends by 0.2 Å across the cell.", "transition": "(+2/0)", "above_the_valence_band_eV": {"HSE06": -0.08, "screened hybrid": 0.24, "r²SCAN+rVV10": -0.44}}]}, "formation_energy_eV_per_formula_unit": {"HSE06": -1.22, "r²SCAN+rVV10": -1.11, "rev-vdW-DF2": -0.81}}, "formation_energy_when_neutral_eV": {"caution": "Some of these results are doubtful; see the notes after them.", "from solid Sb (R-3m) and solid Se (P3_121)": {"HSE06": 1.62, "r²SCAN+rVV10": 1.72, "rev-vdW-DF2": 0.87}, "on the two limits": "They are lower bounds, since a guest's own compounds with the host's elements may form first, which can raise them by several eV.", "Sn-rich, with Sb from solid Sb (R-3m)": {"HSE06": 1.02, "r²SCAN+rVV10": 1.16, "rev-vdW-DF2": 0.47}, "Se-rich, with Sb from solid Sb (R-3m)": {"HSE06": 1.62, "r²SCAN+rVV10": 1.72, "rev-vdW-DF2": 0.87}, "notes_on_the_results": {"caution": ["A carrier spreads over the cell, so this value depends on the cell's size. In r²SCAN+rVV10 it moves by +0.28 eV from Γ to the zone's boundary."]}}, "charge_with_the_Fermi_level_at_mid_gap": {"HSE06": "+1", "screened hybrid": "+1", "r²SCAN+rVV10": "+1", "rev-vdW-DF2": "+1"}, "charges_stable_within_the_gap": {"HSE06": [1, 0, -1], "screened hybrid": [1, -1]}, "charge_transition_levels": [{"transition": "(+2/+1)", "caution": "Some of these results are doubtful; see the notes after them.", "from_the_vacuum_eV": {"HSE06": -6.9, "screened hybrid": -7.01, "r²SCAN+rVV10": -6.87, "rev-vdW-DF2": -6.86, "r²SCAN+rVV10 with spin–orbit coupling": -6.86}, "above_the_valence_band_eV": {"HSE06": -0.32, "screened hybrid": 0.04, "r²SCAN+rVV10": -0.54, "rev-vdW-DF2": -0.68, "r²SCAN+rVV10 with spin–orbit coupling": -0.57}, "below_the_conduction_band_eV": {"HSE06": 1.85, "screened hybrid": 2.32, "r²SCAN+rVV10": 1.64, "rev-vdW-DF2": 1.4, "r²SCAN+rVV10 with spin–orbit coupling": 1.65}, "notes_on_the_results": {"caution": ["In HSE06 and the screened hybrid the perfect sheet's own level for trapped holes is deeper than this one or within 0.2 eV of it, so in this step the defect holds them little better, if at all. At the charge +2 the same atoms were 0.5 eV lower as another defect, in HSE06, which isn't counted."]}}, {"transition": "(+1/0)", "caution": "Some of these results are doubtful; see the notes after them.", "from_the_vacuum_eV": {"HSE06": -5.41, "screened hybrid": -5.43, "r²SCAN+rVV10": -5.56, "rev-vdW-DF2": -5.77, "r²SCAN+rVV10 with spin–orbit coupling": -5.55}, "above_the_valence_band_eV": {"HSE06": 1.17, "screened hybrid": 1.62, "r²SCAN+rVV10": 0.77, "rev-vdW-DF2": 0.4, "r²SCAN+rVV10 with spin–orbit coupling": 0.75}, "below_the_conduction_band_eV": {"HSE06": 0.35, "screened hybrid": 0.74, "r²SCAN+rVV10": 0.33, "rev-vdW-DF2": 0.31, "r²SCAN+rVV10 with spin–orbit coupling": 0.33}, "notes_on_the_results": {"caution": ["A carrier spreads over the cell, so this is a shallow, band-like level whose depth is mostly set by the cell's size, above all in the screened hybrid. In r²SCAN+rVV10 it moves by +0.18 eV from Γ to the zone's boundary. In the screened hybrid the charge 0 is never the lowest (negative U)."]}}, {"transition": "(0/-1)", "caution": "Some of these results are doubtful; see the notes after them.", "from_the_vacuum_eV": {"HSE06": -5.18, "screened hybrid": -5.44, "r²SCAN+rVV10": -5.24, "rev-vdW-DF2": -4.72, "r²SCAN+rVV10 with spin–orbit coupling": -5.27}, "above_the_valence_band_eV": {"HSE06": 1.4, "screened hybrid": 1.61, "r²SCAN+rVV10": 1.09, "rev-vdW-DF2": 1.46, "r²SCAN+rVV10 with spin–orbit coupling": 1.02}, "below_the_conduction_band_eV": {"HSE06": 0.12, "screened hybrid": 0.75, "r²SCAN+rVV10": 0.01, "rev-vdW-DF2": -0.74, "r²SCAN+rVV10 with spin–orbit coupling": 0.05}, "notes_on_the_results": {"caution": ["A carrier spreads over the cell at one of the two charges, so this value depends on the cell's size. In r²SCAN+rVV10 it moves by -0.30 eV from Γ to the zone's boundary. In the screened hybrid the charge 0 is never the lowest (negative U)."]}}, {"transition": "(+1/-1)", "from_the_vacuum_eV": {"HSE06": -5.29, "screened hybrid": -5.43, "r²SCAN+rVV10": -5.4, "rev-vdW-DF2": -5.24, "r²SCAN+rVV10 with spin–orbit coupling": -5.41}, "above_the_valence_band_eV": {"HSE06": 1.29, "screened hybrid": 1.61, "r²SCAN+rVV10": 0.93, "rev-vdW-DF2": 0.93, "r²SCAN+rVV10 with spin–orbit coupling": 0.88}, "below_the_conduction_band_eV": {"HSE06": 0.23, "screened hybrid": 0.75, "r²SCAN+rVV10": 0.17, "rev-vdW-DF2": -0.22, "r²SCAN+rVV10 with spin–orbit coupling": 0.19}}], "agreement_of_the_methods": "HSE06, r²SCAN+rVV10 and rev-vdW-DF2 agree on the sign of the formation energy from the elements, and span 0.85 eV, or 49% of the largest. HSE06, screened hybrid, r²SCAN+rVV10 and rev-vdW-DF2 agree on its charge at mid-gap. From the vacuum, the 4 functionals' (+2/+1) levels span 0.15 eV, or 10% of HSE06's gap. From the vacuum, the 4 functionals' (+1/0) levels span 0.36 eV, or 24% of HSE06's gap. From the vacuum, the 4 functionals' (0/-1) levels span 0.72 eV, or 47% of HSE06's gap. From the vacuum, the 4 functionals' (+1/-1) levels span 0.19 eV, or 12% of HSE06's gap.", "states": [{"charge": 2, "method": "HSE06", "net_spin_μB": 1, "structure": "One Sb lies 0.88 Å beyond the sheet's outer plane of atoms, with 2 Se at 2.55 and 2.64 Å and 1 Sn at 2.86 Å. A site of Se is empty, and around it Sn–Sn is 3.97, 4.00 and 4.26 Å, against 3.82 Å in the perfect sheet. Of the host's atoms, these have drawn apart: Se–Sn from 2.70 to 3.52 Å and Se–Sn from 2.70 to 3.72 Å. The sheet bends by 0.2 Å across the cell.", "largest_moments_μB": ["Sn 0.07"], "Bader_charges_e": ["Sb +0.69"], "one_electron_levels_in_the_gap_eV": {"HSE06": ["1.22: up, filled, 66% on Se, 32% on Sn"], "r²SCAN+rVV10 with spin–orbit coupling": ["0.84: filled", "0.91: empty"]}, "charge_correction_eV": 2.31, "nearest_atoms": ["Sb -0.47 -0.71 2.43", "Se -1.75 -2.89 2.06", "Se -2.65 0.61 1.73", "Sn 0.59 -1.43 -0.13", "Sn -1.60 1.91 -0.40", "Sn 2.66 1.96 -0.33", "Se 2.44 -2.60 1.64", "Se -1.40 3.93 1.34", "Se 4.22 0.78 1.49", "Se 2.38 3.94 1.39", "Sn -3.35 -1.60 0.15", "Se 2.43 -0.38 -1.61", "Se 0.50 2.82 -1.70", "Se -1.47 -0.45 -1.59"], "next_states_found": [{"higher_by_eV": {"HSE06": 0.23}, "net_spin_μB": 1, "structure": "One Sb lies 0.91 Å outwards and 0.85 Å sideways from a site of Se, with 1 Se at 2.59 Å and 1 Sn at 2.91 Å. From it, that site's other neighbours are 2 Sn at 3.57 and 4.29 Å. Of the host's atoms, these have drawn apart: Se–Sn from 2.70 to 3.72 Å. The sheet bends by 0.3 Å across the cell."}]}, {"charge": 1, "method": "HSE06", "net_spin_μB": 0, "structure": "One Sb lies 0.36 Å beyond the sheet's outer plane of atoms, with 2 Se at 2.59 and 2.62 Å and 1 Sn at 2.80 Å. A site of Se is empty, and around it Sn–Sn is 3.83, 4.08 and 4.11 Å, against 3.82 Å in the perfect sheet. Of the host's atoms, these have drawn apart: Se–Sn from 2.70 to 3.67 Å and Se–Sn from 2.70 to 3.71 Å. The sheet bends by 0.3 Å across the cell.", "Bader_charges_e": ["Sb +0.60"], "one_electron_levels_in_the_gap_eV": {"HSE06": ["0.51: filled, 70% on Se, 28% on Sn"], "r²SCAN+rVV10 with spin–orbit coupling": ["0.45 (×2): filled"]}, "charge_correction_eV": 0.59, "nearest_atoms": ["Sb 0.80 0.47 1.76", "Sn -0.76 -2.60 0.33", "Se 3.18 -0.54 1.76", "Se 1.12 3.07 1.65", "Sn 1.03 0.49 -1.03", "Sn -3.02 0.71 -0.58", "Se -2.60 2.58 1.22", "Se -4.59 -0.36 1.35", "Se -2.88 -3.78 1.69", "Se -2.75 -1.57 -1.69", "Se 1.35 -3.89 1.73"]}, {"charge": 0, "method": "HSE06", "net_spin_μB": 1, "structure": "One Sb lies 0.35 Å beyond the sheet's outer plane of atoms, with 2 Se at 2.58 and 2.63 Å and 1 Sn at 2.80 Å. A site of Se is empty, and around it Sn–Sn is 3.82 and 4.08 (×2) Å, against 3.82 Å in the perfect sheet. Of the host's atoms, these have drawn apart: Se–Sn from 2.70 to 3.68 Å and Se–Sn from 2.70 to 3.70 Å. The sheet bends by 0.3 Å across the cell.", "Bader_charges_e": ["Sb +0.58"], "electrons_spread_over_the_cell": 1, "one_electron_levels_in_the_gap_eV": {"HSE06": ["0.50: up, filled, 70% on Se, 28% on Sn", "0.51: down, filled, 70% on Se, 28% on Sn"], "r²SCAN+rVV10 with spin–orbit coupling": ["0.45 (×2): filled"]}, "nearest_atoms": ["Sb 0.79 0.46 1.73", "Sn -0.75 -2.58 0.32", "Se 3.17 -0.54 1.76", "Se 1.12 3.06 1.63", "Sn 1.04 0.51 -1.05", "Sn -3.00 0.71 -0.59", "Se -2.61 2.63 1.22", "Se -4.58 -0.35 1.35", "Se -2.86 -3.76 1.69", "Se -2.75 -1.58 -1.70", "Se 1.35 -3.86 1.72"], "next_states_found": [{"higher_by_eV": {"HSE06": 0.43}, "net_spin_μB": 1, "structure": "One Sb lies 0.36 Å outwards from a site of Se, with 3 Sn at 2.86 (×2) and 3.16 Å."}]}, {"charge": -1, "method": "HSE06", "net_spin_μB": 0, "structure": "One Sb lies 0.29 Å outwards from a site of Se, with 3 Sn at 2.84 Å.", "Bader_charges_e": ["Sb -0.08"], "one_electron_levels_in_the_gap_eV": {"HSE06": ["0.07: filled, 50% on Se, 37% on Sb, 12% on Sn", "0.44 (×2): filled, 67% on Se, 19% on Sb, 14% on Sn"], "r²SCAN+rVV10 with spin–orbit coupling": ["0.05 (×2): filled", "0.37 (×2): filled", "0.43 (×2): filled"]}, "charge_correction_eV": 0.54, "nearest_atoms": ["Sb 0.00 0.00 1.91", "Sn -1.89 1.09 0.08", "Sn 1.88 1.09 0.08", "Sn 0.00 -2.17 0.08", "Se 1.95 -1.13 -1.54", "Se 0.00 2.26 -1.54", "Se -1.95 -1.13 -1.54", "Se -1.93 3.41 1.64", "Se 1.98 -3.37 1.64", "Se 3.91 -0.03 1.64", "Se 1.93 3.41 1.64", "Se -1.99 -3.37 1.64", "Se -3.92 -0.03 1.64"]}], "lowest_neutral_shapes_of_the_search": [{"method": "r²SCAN+rVV10, roughly, in the small cell", "above_the_lowest_eV": 0.0, "net_spin_μB": 1, "structure": "One Sb lies 0.34 Å outwards from a site of Se, with 3 Sn at 2.87 (×2) and 3.12 Å."}, {"method": "r²SCAN+rVV10, roughly, in the small cell", "above_the_lowest_eV": 0.03, "net_spin_μB": 1, "structure": "One Sb lies 0.21 Å beyond the sheet's outer plane of atoms, in a hollow, with 2 Se at 2.62 and 2.66 Å and 1 Sn at 2.79 Å. A site of Se is empty, and around it Sn–Sn is 3.75, 3.82 and 3.87 Å, against 3.82 Å in the perfect sheet. Of the host's atoms, these have drawn apart: Se–Sn from 2.71 to 3.70 Å and Se–Sn from 2.71 to 3.73 Å. The sheet bends by 0.2 Å across the cell."}, {"method": "r²SCAN+rVV10, roughly, in the small cell", "above_the_lowest_eV": 1.04, "net_spin_μB": 1, "structure": "One Sn lies 1.35 Å along the normal and 0.76 Å sideways from a site of Sn, with 4 Se at 2.48, 2.52, 2.56 and 2.61 Å. From it, that site's other neighbours are 1 Se at 4.20 Å. One Sb lies 0.34 Å inwards and 0.64 Å sideways from a site of Se, with 2 Se at 2.65 and 3.07 Å and 2 Sn at 2.82 and 2.99 Å. Those two sites are 2.71 Å apart. The sheet bends by 0.3 Å across the cell."}], "run_times": ["r²SCAN+rVV10 single point in our DFT code (36 atoms): 18 s on 4 vCPUs (AMD EPYC).", "r²SCAN+rVV10 rough relaxations of the search, up to eight in turn, in our DFT code, 15 runs (36 atoms): 44 to 1,325 s each on 4 vCPUs (AMD EPYC 9755).", "relaxations with a learned potential, and not DFT (36 atoms): 7 s on one shared H100.", "relaxations with the learned potential PET-MAD, and not DFT (36 atoms): 81 s on 16 vCPUs (AMD EPYC).", "r²SCAN+rVV10 single point in our DFT code, 6 runs (108 atoms): 45 to 192 s each on 16 vCPUs (AMD EPYC, AMD EPYC 9755, Intel Xeon 6975P-C).", "r²SCAN+rVV10 relaxation in our DFT code, 13 runs (108 atoms): 173 to 593 s each on 16 vCPUs (AMD EPYC 9755, Intel Xeon 6975P-C, Intel Xeon Platinum 8124M).", "HSE06 single point in our DFT code (108 atoms): 14 s on one H200.", "HSE06 relaxation in our DFT code, 12 runs (108 atoms): 14 to 38 s each on one H100.", "HSE06 search for a lower electronic state in our DFT code, 4 runs (108 atoms): 34 to 44 s each on one H100.", "r²SCAN+rVV10 search for a lower electronic state in our DFT code, 4 runs (108 atoms): 260 to 374 s each on 16 vCPUs (AMD EPYC 9755, Intel Xeon 6975P-C).", "screened hybrid single point in our DFT code (108 atoms): 36 s on one H200.", "screened hybrid single point with a search for a lower electronic state in our DFT code, 4 runs (108 atoms): 58 to 130 s each on one H100.", "rev-vdW-DF2 single point in our DFT code (108 atoms): 47 s on 16 vCPUs (AMD EPYC).", "rev-vdW-DF2 relaxation with a search for a lower electronic state in our DFT code, 4 runs (108 atoms): 127 to 351 s each on 16 vCPUs (Intel Xeon 6975P-C).", "r²SCAN+rVV10 spin–orbit single point in our DFT code (108 atoms): 14 s on one H200.", "r²SCAN+rVV10 spin–orbit single point with a search for a lower electronic state in our DFT code, 4 runs (108 atoms): 15 to 42 s each on one H100."]}